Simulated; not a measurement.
{"material": "amorphous As₂₇Se₄₃S₃₀", "family": "selector and phase-change alloys", "design": {"base": "Se", "second": "As", "second_percent": 27, "third": "S", "third_percent": 30, "fourth": null, "fourth_percent": 0}, "nominal_atomic_percent": {"As": 27.0, "S": 30.0, "Se": 43.0}, "method": "One cell of this glass, which learned potentials quenched from the melt and DFT then relaxed. One cell's values scatter about the glass's. The melts were cooled under a load, which was chosen to bring six trial glasses near their measured densities. So fast a quench leaves more disorder than a real glass has, and the composition may really crystallise or unmix. VASP then calculated the cells in r²SCAN+rVV10 at one k-point, without spin. A cell counts as relaxed if no force is over 0.15 eV/Å. A learned potential proposes how the ions follow a strain or a field, and directions in which it slides are pinned. That can leave one cell's modulus a fifth too high. The moduli are Voigt's averages, an upper bound. Neighbours are counted within 0.4 Å of the sum of their covalent radii but not across four-membered rings, and their means are over the atoms. The mean bond length averages each kind of bond's median. The formation energy is from the elements' crystals and molecules, whose runs had their own cutoff and k-meshes, with no correction. The electrons' responses are plain r²SCAN's. The spectrum is of independent electrons on a finer mesh, with the empty bands raised by HSE06's shift. Tauc's line is fitted where α is 100,000 to 400,000 per cm. The index is at 1550 nm, from that spectrum alone. The index leaves out the defects' absorption, below the Tauc gap or under 0.25 eV in r²SCAN. A nearly gapless cell's index can be a fifth from the others'.", "check_against_measurements": {"summary": "Against measurements on chalcogenide films and glasses, this method's mean error, and its root-mean-square error in a change, were: density 3% low and 4% (32 cases, and 1 with no value); Young's modulus 14% low and 20% (32 cases); index 7% high and 11% (18 cases); dielectric constant κ 4% high and 24% (8 cases, and 2 with no value); Tauc gap 22% low and 29% (27 cases). Over amorphous materials of all sorts, they were 1% high and 2% for 50 bond lengths, and 1% high and 13% for 53 coordination numbers. Between like materials the Tauc gap did no better than predicting no change. There were too few cases to judge dielectric constant κ. No formation energy or thermal conductivity was compared.", "properties": {"density": {"bar": "met", "least_change_taken_as_resolved": "10%"}, "Young's modulus": {"bar": "missed, with an error in a change of 20%, against a bar of 13% and 44% for predicting no change", "least_change_taken_as_resolved": "22%"}, "refractive index": {"bar": "missed, with an error in a change of 11%, against a bar of 3.5% and 22% for predicting no change", "least_change_taken_as_resolved": "13%"}, "mean bond length": {"bar": "missed, with an error in a change of 2.7% among films, against a bar of 2% and 22% for predicting no change", "least_change_taken_as_resolved": "4%"}, "mean coordination number": {"bar": "missed, with an error in a change of 13% (15% among films), against a bar of 10% and 69% for predicting no change", "least_change_taken_as_resolved": "17%"}}, "failed": {"Tauc gap, between like materials": "an error in a change of 29%, against a bar of 9% and 24% for predicting no change"}}, "atoms_in_the_cell": {"As": 26, "S": 29, "Se": 42}, "density_g_per_cm3": 3.701, "youngs_modulus_gpa": 10.416, "mean_coordination": 2.268, "mean_bond_length_angstrom": 2.329, "formation_energy_ev_per_atom": -0.001, "static_dielectric_constant": 8.207, "refractive_index": 2.543, "tauc_gap_ev": 1.788, "bulk_modulus_gpa": 10.409, "shear_modulus_gpa": 3.906, "electronic_dielectric_constant": 6.254, "hse06_gap_between_levels_at_gamma_ev": 2.205, "failures": [], "structure_from_the_learned_potential": {"cubic_cell_side_angstrom": 14.093, "positions_angstrom": {"As": [[9.823, 3.662, 6.753], [11.916, 5.844, 10.19], [6.341, 8.066, 6.078], [10.372, 2.136, 1.747], [12.583, 11.592, 5.769], [4.176, 10.163, 11.166], [7.92, 11.849, 6.74], [2.208, 6.534, 5.956], [4.749, 4.516, 12.123], [7.25, 11.496, 12.126], [13.752, 12.3, 8.891], [12.817, 3.996, 5.604], [1.179, 1.776, 6.06], [10.312, 10.964, 0.458], [3.312, 11.578, 13.925], [7.411, 4.462, 9.363], [10.551, 8.274, 11.714], [3.674, 8.892, 8.033], [12.837, 12.967, 14.014], [8.698, 9.936, 3.926], [2.851, 6.058, 10.356], [8.766, 10.158, 9.652], [4.369, 0.613, 3.085], [2.508, 2.055, 9.537], [13.629, 8.206, 4.009], [7.947, 3.919, 13.561]], "S": [[0.013, 7.102, 5.931], [13.64, 1.17, 10.772], [12.732, 6.357, 3.056], [7.41, 9.359, 11.318], [10.623, 13.236, 0.113], [6.991, 10.557, 8.306], [3.073, 7.385, 12.166], [0.561, 10.649, 6.17], [12.493, 10.691, 13.989], [1.85, 12.118, 5.649], [0.144, 3.352, 7.312], [4.863, 10.005, 13.331], [3.113, 8.609, 5.858], [8.694, 4.042, 4.825], [9.534, 6.955, 13.255], [11.271, 4.186, 11.647], [3.314, 2.615, 3.272], [10.593, 2.861, 10.239], [9.952, 7.007, 9.925], [12.644, 7.338, 11.72], [4.248, 6.262, 13.491], [11.284, 2.285, 5.688], [7.392, 12.606, 1.324], [11.423, 5.324, 6.775], [12.632, 13.292, 7.204], [6.409, 1.523, 2.607], [12.559, 10.358, 9.13], [0.399, 11.429, 2.622], [8.995, 12.139, 10.756]], "Se": [[2.351, 6.023, 3.613], [4.409, 13.646, 13.312], [4.817, 1.704, 10.12], [12.647, 7.066, 0.993], [1.673, 8.11, 2.853], [11.474, 10.01, 7.201], [10.306, 4.539, 1.754], [2.352, 11.834, 3.449], [5.993, 11.078, 2.106], [3.089, 3.165, 5.398], [6.596, 4.288, 5.515], [13.348, 13.308, 2.324], [10.422, 7.959, 0.894], [12.413, 2.067, 0.375], [8.411, 2.543, 10.477], [5.429, 7.215, 8.137], [0.822, 4.786, 11.017], [5.689, 12.36, 5.858], [1.664, 0.658, 11.32], [5.493, 0.569, 6.418], [0.974, 4.66, 0.809], [5.689, 3.107, 13.803], [5.879, 6.27, 4.532], [1.572, 3.57, 12.875], [2.061, 11.043, 11.914], [2.247, 0.45, 7.749], [0.087, 2.709, 1.783], [8.616, 7.569, 6.706], [7.785, 13.948, 3.027], [7.996, 4.77, 1.72], [8.965, 1.752, 13.937], [6.6, 5.774, 11.203], [10.698, 10.786, 2.88], [12.527, 13.377, 10.691], [5.362, 12.292, 10.81], [8.393, 13.818, 8.073], [1.747, 7.858, 9.185], [5.472, 3.324, 8.5], [7.785, 1.062, 6.25], [3.145, 0.655, 0.952], [7.286, 9.114, 2.137], [9.607, 7.801, 4.571]]}}, "structure_relaxed_by_dft": {"cubic_cell_side_angstrom": 14.059, "positions_angstrom": {"As": [[9.862, 3.74, 6.71], [11.828, 6.019, 10.243], [6.32, 7.896, 6.021], [10.365, 2.052, 1.66], [12.479, 11.59, 5.777], [4.14, 9.961, 11.179], [7.975, 11.88, 6.67], [2.323, 6.581, 5.816], [4.678, 4.491, 12.073], [7.2, 11.453, 11.967], [13.683, 12.227, 8.939], [12.909, 3.935, 5.674], [1.271, 1.848, 6.18], [10.237, 10.914, 0.57], [3.459, 11.495, 13.94], [7.388, 4.468, 9.305], [10.374, 8.355, 11.845], [3.73, 8.951, 7.959], [12.823, 12.821, 0.006], [8.52, 9.761, 3.957], [2.827, 6.342, 10.43], [8.868, 10.177, 9.58], [4.418, 0.594, 3.025], [2.625, 1.991, 9.737], [13.553, 8.116, 3.93], [7.934, 3.94, 13.555]], "S": [[0.104, 7.101, 5.88], [13.678, 1.133, 10.917], [12.778, 6.185, 3.027], [7.454, 9.304, 11.186], [10.607, 13.141, 0.064], [7.128, 10.436, 8.162], [2.839, 7.363, 12.46], [0.505, 10.616, 6.132], [12.425, 10.543, 0.12], [1.771, 12.118, 5.752], [0.238, 3.397, 7.457], [5.002, 9.939, 13.291], [3.137, 8.712, 5.792], [8.763, 3.982, 4.731], [9.374, 7.052, 13.436], [11.328, 4.238, 11.609], [3.238, 2.542, 3.308], [10.641, 2.973, 10.154], [9.757, 7.042, 10.094], [12.496, 7.456, 11.847], [4.276, 6.234, 13.493], [11.34, 2.261, 5.84], [7.42, 12.697, 1.123], [11.483, 5.382, 6.66], [12.559, 13.243, 7.279], [6.438, 1.547, 2.569], [12.578, 10.193, 9.064], [0.408, 11.44, 2.683], [8.918, 12.213, 10.608]], "Se": [[2.459, 6.184, 3.449], [4.44, 13.616, 13.237], [4.962, 1.606, 10.213], [12.565, 6.879, 0.965], [1.613, 8.243, 2.778], [11.326, 10.032, 7.245], [10.327, 4.473, 1.646], [2.311, 12.014, 3.513], [6.022, 11.195, 1.993], [3.207, 3.153, 5.427], [6.675, 4.117, 5.486], [13.179, 13.23, 2.423], [10.411, 7.967, 1.074], [12.337, 2.0, 0.205], [8.474, 2.586, 10.413], [5.381, 7.155, 8.125], [0.776, 5.02, 10.79], [5.678, 12.197, 5.797], [1.712, 0.544, 11.472], [5.453, 0.432, 6.275], [0.823, 4.704, 0.643], [5.661, 3.16, 13.813], [5.795, 6.041, 4.533], [1.461, 3.737, 12.606], [2.084, 10.869, 12.007], [2.247, 0.475, 7.893], [0.131, 2.634, 1.522], [8.624, 7.404, 6.563], [7.8, 13.917, 2.936], [8.017, 4.743, 1.752], [8.937, 1.717, 13.826], [6.537, 5.743, 11.158], [10.332, 11.081, 3.044], [12.502, 13.336, 10.758], [5.273, 12.118, 10.647], [8.291, 13.843, 8.051], [1.753, 8.034, 9.131], [5.525, 3.168, 8.49], [7.735, 1.01, 6.106], [3.171, 0.665, 0.876], [7.203, 9.169, 2.021], [9.39, 7.526, 4.335]]}}, "run_times": ["melt and quench on a learned NEP in LAMMPS, and an anneal on PET-MAD-S 1.6, 6 runs (97 to 103 atoms): 760 to 1,125 s each on 4 vCPUs (AMD EPYC, Intel Xeon).", "r²SCAN+rVV10 relaxation in VASP, 6 runs (97 to 103 atoms): 479 to 1,387 s each on 16 vCPUs (AMD EPYC, Intel Xeon).", "r²SCAN response to a field in VASP, 2 runs (97 atoms): 937 to 2,087 s each on 16 vCPUs (AMD EPYC, Intel Xeon).", "r²SCAN+rVV10 force constants in VASP, 2 runs (97 atoms): 400 to 455 s each on 16 vCPUs (AMD EPYC, Intel Xeon).", "r²SCAN+rVV10 elastic constants in VASP, 6 runs (97 to 103 atoms): 1,012 to 1,489 s each on 16 vCPUs (AMD EPYC, Intel Xeon).", "HSE06 levels in VASP, 4 runs (97 to 103 atoms): 160 to 1,809 s each on 16 vCPUs (AMD EPYC, Intel Xeon).", "r²SCAN optical spectrum in VASP, 4 runs (97 to 103 atoms): 359 to 665 s each on 16 vCPUs (AMD EPYC, Intel Xeon).", "r²SCAN response to a field in VASP, with no result, 2 runs: 175 to 208 s each on 16 vCPUs (AMD EPYC, Intel Xeon)."]}